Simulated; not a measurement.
{"formula": "La12Co6Sn", "space_group": "Im-3", "property": "orbital make-up of the electronic states", "method": {"name": "r²SCAN, with Löwdin's projections of the states", "program": "our DFT code", "known_error": "In our tests on 61 crystals, our DFT code and VASP agreed within 0.05 eV on a centre and 1 point on a share nine times in ten, but another choice of orbitals often changes a share by 10 to 60% of itself, and typically moves a centre by 0.1 eV, or by 0.3 for an early metal's d and 0.7 for a metal's p."}, "notes": ["Our DFT code projects the states on free atoms' orbitals, made orthogonal by Löwdin's method, and our own script averages over energy, so counts and shares are approximate.", "A shell's centre is the mean energy of the middle 80% of its filled states, over all its element's atoms, and its marks are the means around their 10% and 90% points. Its count includes its share of the bonds, so a formally empty shell has one too.", "Energies are from the Fermi level, and states are counted down to −12 eV, or −17 for La 5d, Sn 5s and Sn 5p. A shell may have gaps between its marks, so its centre is a mean and needn't be a level. Weight in a distant band can pull a mark far out, and the centre too.", "Densities of states are of both spins, and are converged to about 5%, except beside narrow peaks and in dips. Those at the Fermi level are averaged over about 0.1 eV, so beside a steep edge they take in its tail.", "The rest of the states lies in shells that aren't named, such as most elements' outer s, or in no orbital, as between the atoms. Most metals' empty p shells aren't projected on, so their neighbours' counts and shares take in part of that weight.", "The d shell of La is wide enough to take in part of the neighbours' states, so its weight in the filled states and at the Fermi level can be too high.", "The f shell of La is empty in the free atom, so its count is mixed in from other states, and its weight in the filled states and at the Fermi level depends much on the projection.", "These states are calculated without spin–orbit coupling, which would split Sn 5p.", "The remaining notes are on the crystal's structure and ground state.", "r²SCAN puts the magnetic metals Cr, Fe and Co too low in energy beside many of their compounds, so one that has been made can seem unstable, most of all where that element is among its competing phases.", "r²SCAN can give a metal moments that are too large, or that the real one lacks, and can choose the wrong order."], "caution": "The crystal's structure or ground state is in some doubt; see the notes after the results.", "structure": {"cell": {"a": 10.196}, "sites": [["La", "24g", 0, 0.1913, 0.3103], ["Co", "12e", 0.1111, 0, 0.5], ["Sn", "2a", 0, 0, 0]], "relaxed_in": "r²SCAN", "starting_structure": "a calculated one from the Alexandria database"}, "values": {"filled_shells": {"La 5d": {"electrons_per_atom": 2.3, "centre_eV": -1.52, "lower_mark_eV": -3.0, "upper_mark_eV": -0.4}, "La 4f": {"electrons_per_atom": 0.2, "centre_eV": -1.18, "lower_mark_eV": -2.5, "upper_mark_eV": -0.3}, "Co 3d": {"electrons_per_atom": 7.9, "centre_eV": -1.69, "lower_mark_eV": -2.8, "upper_mark_eV": -0.6}, "Sn 5s": {"electrons_per_atom": 1.5, "centre_eV": -7.03, "lower_mark_eV": -7.1, "upper_mark_eV": -5.8}, "Sn 5p": {"electrons_per_atom": 3.0, "centre_eV": -1.66, "lower_mark_eV": -2.6, "upper_mark_eV": -0.5}}, "states_at_the_fermi_level_per_eV_per_atom": 0.63, "mean_states_per_eV_per_atom_in_ranges_from_the_fermi_level": {"−1.5 to 0 eV": 1.39, "−0.3 to 0 eV": 0.76, "0 to 0.3 eV": 0.69, "0 to 1.5 eV": 1.29}, "shares_at_the_fermi_level_percent": {"La 5d": 54, "Co 3d": 24, "La 4f": 5, "Sn 5p": 2, "the rest": 15}, "states_at_the_fermi_level_per_eV_per_atom_of_its_element": {"La 5d": 0.54, "La 4f": 0.052, "Co 3d": 0.49, "Sn 5s": 0.013, "Sn 5p": 0.18}}, "ground_state": {"method": "r²SCAN", "program": "our DFT code", "energy_above_hull_meV_per_atom": 59, "magnetic_order": "ferrimagnetic", "kind_of_order_is_decided_in_this_method": false}, "notes_on_the_results": {"notes": ["Within 1.5 eV of the Fermi level the density of states, per eV and atom and averaged over about 0.1 eV, is highest (1.98) at −1.25 eV. It stays above half of that from −2.78 to −0.28 eV, which reaches beyond those 1.5 eV. Within 1.5 eV of the Fermi level it is lowest (0.62) at +0.05 eV.", "The remaining notes are on the crystal's structure and ground state.", "The magnetic order is undecided, since the lowest states are too close to rank with confidence.", "A non-collinear magnetic order, of which none was calculated, is likely to be lower."]}, "run_times": {"this_property": ["Our DFT code, r²SCAN single point with density of states (19 atoms, 5×5×5 k-mesh, 9×9×9 k-mesh for the density of states, spin-polarised): 4.2 min on 16 vCPUs (AMD EPYC)."]}}